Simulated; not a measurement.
{"material": "amorphous SiO₂/largely crystalline HfO₂ with an oxide layer of 75% Sc and 25% Ge", "family": "dipole layers between amorphous silica and largely crystalline hafnia", "design": {"dopant": "Ge", "codopant": "Sc", "share": 75}, "added_cations_1e14_per_cm2": {"Ge": 1.81, "Sc": 5.44}, "method": "Learned potentials made this structure. NEP89 quenched the two films, and PET-MAD relaxed them, and then, with every mass set to 25 u, melted the middle of the stack at 5000 K, held it at 3200 K for 4.5 ps, cooled it to 1400 K in 9 ps and then to 100 K, and relaxed it. r²SCAN at 500 eV (PAW, Γ point, dipole correction) then relaxed it for up to 12 steps, towards 0.12 eV/Å. Atoms tagged 0 stayed where the potentials put them, and those tagged 2 moved as one body. The undoped stacks' and crystalline oxides' values were calculated beforehand in the DFT code, with the same PAW files. A threshold shift is the vacuum step of a blank, which is the same stack with a layer of HfO₂, less this stack's.", "check_against_measurements": "This method missed its check: for six elements, differences between mean shifts were 0.32 V off, where 0.25 was allowed and predicting no change gives 0.44. That supports a large change's direction, and not its size. The other quantities are unchecked. No measured shift was compared for Ge. Measured with Sc alone, in other stacks: −0.05 V for a whole film of its oxide, with fixed charge taken out (Adachi et al., ECS Transactions 11(4), 157, 2007).", "limits": "There is no silicon channel, gate metal or fixed charge, and the layer was put at the interface by hand. The potentials have no explicit long-range electrostatics. PET-MAD's energies favour large dipoles more than r²SCAN's do, so it probably exaggerates differences between layers. The slab's free faces can set its gap. The melt's height is fixed by an assumed volume for each oxide, which the added thickness mostly repeats.", "note": "This is one small glass. Its step scatters from glass to glass by 0.6 to 1.2 V, depending on the layer, so only the mean of many is a prediction. A state's shares are as the DFT code divides it among the atoms, and another division would give other shares.", "zero_of_the_shifts": "The blank only adds HfO₂ to HfO₂, which should shift nothing, yet its vacuum step lies 0.26 ± 0.05 V from that of the stack with no layer, for an unknown cause. So the zero of these shifts is unsure by about that much, and those from the blank were mostly more negative than the measured ones. This layer's mean shift is negative from the blank and positive from the stack with no layer, so the calculation doesn't show which way it moves a threshold.", "threshold_shift_of_all_cells_V": {"mean": -0.05, "standard_error": 0.074, "cells": 128, "mean_from_the_stack_with_no_layer": 0.215}, "r2SCAN": {"vacuum_step_hafnia_less_silica_eV": -2.414, "slab_gap_eV": 3.564, "highest_filled_state_shares": {"Si": 0.03, "O": 0.94, "Hf": 0.01, "Ge": 0.0, "Sc": 0.02}, "lowest_empty_state_shares": {"Si": 0.0, "O": 0.45, "Hf": 0.54, "Ge": 0.0, "Sc": 0.01}, "threshold_shift_V": 0.814, "largest_force_left_eV_per_angstrom": 0.16, "dopants": {"Ge": {"effective_coordination_number": 4.31, "oxygen_bond_angstrom": 1.782, "share_of_its_oxygens_on_Si": 0.44, "share_of_its_oxygens_on_Hf": 0.33}, "Sc": {"effective_coordination_number": 4.88, "oxygen_bond_angstrom": 2.096, "share_of_its_oxygens_on_Si": 0.28, "share_of_its_oxygens_on_Hf": 0.72}}, "Si_O_Si_bridges": 41, "oxygens_on_one_Si": 14, "O_O_bonds": 0}, "structure_from_the_learned_potentials": {"cell_angstrom": [10.5, 10.5, 29.0], "elements": "Si Si Si Si O Si O O O O O O O O Si O Si O O O O Si Si O Si O Si Si O Si O Si O O Si O O Si Si O Si O O O Si O Si O O O O O O O O Si O O O Si O O O O O O Si O O O Si O O O O Hf Hf Hf O O Hf O Hf O Hf O O Hf O O Hf Hf O O Hf Hf O O Hf Hf O O O O Hf O O Hf O Hf O O Hf O O O O O O O Hf O O O O Hf Hf O O O O O Hf Hf O O O O O O O O Hf Hf O O O O Ge Sc O O Sc O Ge O Sc Sc O O Sc O Sc O O", "tags": "101101010100101010011001100100000010100100011100110111110010110101011110122222222111122111122121111111221112212121212212111211212211122212122222111111111111111111111", "positions_angstrom": [[6.02, 9.329, 13.359], [0.029, 0.477, 6.379], [4.518, 1.23, 11.109], [2.068, 2.263, 10.086], [0.359, 4.674, 5.739], [10.008, 3.512, 10.946], [9.82, 3.483, 7.762], [6.388, 10.133, 14.784], [0.684, 6.24, 7.949], [4.925, 1.27, 12.685], [0.181, 1.954, 5.727], [3.672, 9.9, 8.031], [0.241, 7.314, 10.213], [10.15, 7.222, 5.75], [4.444, 3.822, 9.671], [7.643, 7.976, 5.828], [10.372, 6.024, 9.343], [6.54, 6.491, 7.626], [8.519, 3.264, 5.459], [4.806, 10.355, 10.32], [1.354, 8.506, 12.245], [5.299, 6.483, 8.638], [2.772, 0.63, 7.429], [4.422, 9.127, 13.323], [8.401, 10.04, 11.685], [7.267, 3.893, 7.681], [9.726, 9.904, 8.9], [3.845, 5.187, 13.979], [4.418, 3.445, 8.13], [9.18, 8.419, 6.255], [9.658, 9.838, 5.579], [4.358, 3.107, 6.56], [4.987, 6.878, 5.548], [2.139, 1.494, 8.657], [6.3, 1.162, 15.334], [1.559, 10.446, 6.587], [6.131, 7.009, 15.861], [0.732, 6.16, 6.319], [6.57, 6.749, 6.038], [5.189, 7.977, 9.278], [3.713, 6.039, 6.21], [9.44, 8.628, 7.874], [3.912, 6.239, 7.814], [5.176, 2.578, 10.447], [4.097, 9.177, 9.44], [2.793, 8.484, 10.108], [8.556, 4.02, 8.636], [9.779, 0.637, 7.823], [5.344, 5.663, 13.645], [3.731, 5.072, 15.605], [2.232, 6.563, 5.818], [0.562, 2.323, 10.62], [5.227, 5.267, 9.771], [8.98, 0.874, 12.447], [8.627, 3.266, 10.069], [1.244, 8.526, 10.626], [7.074, 5.351, 5.388], [8.817, 5.601, 8.959], [6.81, 9.998, 12.102], [9.993, 3.36, 6.15], [0.274, 4.815, 10.349], [2.897, 1.364, 11.152], [3.708, 4.437, 5.862], [0.6, 9.764, 9.76], [3.584, 1.677, 6.471], [9.679, 3.619, 12.516], [7.146, 3.866, 6.056], [2.859, 3.714, 10.074], [0.081, 5.995, 14.961], [8.564, 10.121, 10.035], [6.52, 6.551, 14.308], [5.812, 2.971, 5.826], [9.437, 1.288, 18.537], [0.773, 6.544, 23.559], [7.776, 6.543, 23.552], [4.276, 10.425, 22.082], [6.025, 2.589, 23.182], [7.775, 10.427, 22.083], [6.025, 4.06, 21.79], [9.527, 6.588, 21.597], [9.524, 2.589, 23.189], [2.981, 7.489, 16.244], [1.886, 6.983, 19.411], [9.537, 3.886, 18.654], [9.47, 6.161, 19.126], [6.026, 6.587, 21.596], [9.526, 4.06, 21.798], [6.228, 8.412, 19.66], [5.456, 6.757, 18.823], [4.215, 4.382, 20.034], [4.548, 6.395, 16.974], [7.776, 5.174, 22.079], [7.771, 3.737, 23.61], [4.154, 1.721, 18.429], [0.776, 5.176, 22.085], [6.055, 4.566, 19.337], [6.899, 2.749, 18.989], [0.124, 7.916, 19.728], [9.048, 2.249, 13.81], [2.638, 0.316, 19.144], [7.577, 10.32, 19.97], [3.624, 3.714, 13.337], [2.522, 1.34, 21.6], [2.524, 9.313, 21.798], [9.5, 9.62, 19.302], [0.728, 0.12, 19.99], [4.535, 10.199, 19.93], [0.773, 10.427, 22.085], [6.027, 1.337, 21.599], [1.434, 1.68, 15.92], [2.521, 6.591, 21.601], [2.357, 1.417, 14.239], [4.275, 5.175, 22.081], [7.214, 2.143, 14.46], [4.277, 6.542, 23.555], [7.795, 5.332, 19.998], [9.524, 9.311, 21.793], [4.276, 3.734, 23.608], [1.122, 8.853, 14.888], [6.026, 9.309, 21.792], [6.012, 0.901, 18.799], [8.111, 7.902, 19.216], [9.03, 3.763, 15.833], [0.774, 1.294, 23.56], [4.783, 1.781, 15.355], [10.346, 2.488, 19.773], [2.525, 2.589, 23.185], [8.761, 8.07, 15.16], [7.774, 8.985, 23.61], [0.772, 8.987, 23.61], [0.712, 5.328, 20.0], [1.744, 2.436, 19.186], [3.226, 3.617, 18.321], [2.524, 7.839, 23.186], [4.276, 8.984, 23.609], [0.775, 3.737, 23.612], [6.191, 9.413, 17.978], [7.775, 1.294, 23.559], [9.162, 8.765, 12.269], [4.274, 1.292, 23.554], [2.525, 4.061, 21.796], [9.524, 1.34, 21.603], [6.025, 7.837, 23.182], [9.524, 7.838, 23.183], [0.71, 6.746, 17.626], [2.878, 5.647, 18.137], [1.906, 0.252, 17.227], [6.684, 7.854, 13.419], [3.913, 2.072, 13.852], [8.427, 2.661, 17.404], [2.513, 8.776, 18.757], [10.12, 1.485, 15.318], [1.241, 8.717, 16.846], [5.138, 4.408, 17.59], [9.029, 5.504, 15.617], [6.841, 1.252, 16.893], [7.907, 8.238, 16.784], [10.121, 8.009, 13.761], [9.698, 9.235, 17.426], [8.546, 6.205, 17.205], [2.717, 8.271, 13.72], [1.919, 3.483, 16.664], [1.744, 5.715, 16.125], [7.83, 5.612, 14.34], [2.707, 6.262, 13.629]]}, "structure_after_r2SCAN": {"cell_angstrom": [10.5, 10.5, 29.0], "elements": "Si Si Si Si O Si O O O O O O O O Si O Si O O O O Si Si O Si O Si Si O Si O Si O O Si O O Si Si O Si O O O Si O Si O O O O O O O O Si O O O Si O O O O O O Si O O O Si O O O O Hf Hf Hf O O Hf O Hf O Hf O O Hf O O Hf Hf O O Hf Hf O O Hf Hf O O O O Hf O O Hf O Hf O O Hf O O O O O O O Hf O O O O Hf Hf O O O O O Hf Hf O O O O O O O O Hf Hf O O O O Ge Sc O O Sc O Ge O Sc Sc O O Sc O Sc O O", "tags": "101101010100101010011001100100000010100100011100110111110010110101011110122222222111122111122121111111221112212121212212111211212211122212122222111111111111111111111", "positions_angstrom": [[6.085, 9.272, 13.212], [0.029, 0.477, 6.379], [4.54, 1.201, 11.058], [2.087, 2.257, 10.082], [0.359, 4.674, 5.739], [10.041, 3.505, 10.904], [9.82, 3.483, 7.762], [6.473, 10.05, 14.64], [0.684, 6.24, 7.949], [4.935, 1.155, 12.635], [0.181, 1.954, 5.727], [3.672, 9.9, 8.031], [0.223, 7.296, 10.222], [10.15, 7.222, 5.75], [4.46, 3.816, 9.667], [7.643, 7.976, 5.828], [10.37, 6.015, 9.324], [6.54, 6.491, 7.626], [8.519, 3.264, 5.459], [4.823, 10.326, 10.285], [1.432, 8.429, 12.181], [5.299, 6.483, 8.638], [2.772, 0.63, 7.429], [4.495, 9.026, 13.214], [8.451, 10.138, 11.658], [7.267, 3.893, 7.681], [9.726, 9.904, 8.9], [3.928, 5.074, 13.701], [4.418, 3.445, 8.13], [9.18, 8.419, 6.255], [9.658, 9.838, 5.579], [4.358, 3.107, 6.56], [4.987, 6.878, 5.548], [2.139, 1.494, 8.657], [6.321, 1.091, 15.148], [1.559, 10.446, 6.587], [6.232, 6.847, 15.55], [0.732, 6.16, 6.319], [6.57, 6.749, 6.038], [5.214, 7.976, 9.268], [3.713, 6.039, 6.21], [9.44, 8.628, 7.874], [3.912, 6.239, 7.814], [5.196, 2.561, 10.429], [4.112, 9.158, 9.408], [2.811, 8.435, 10.046], [8.556, 4.02, 8.636], [9.779, 0.637, 7.823], [5.38, 5.618, 13.278], [3.897, 4.945, 15.332], [2.232, 6.563, 5.818], [0.58, 2.301, 10.615], [5.237, 5.262, 9.769], [9.005, 0.969, 12.425], [8.64, 3.262, 10.066], [1.273, 8.489, 10.567], [7.074, 5.351, 5.388], [8.817, 5.601, 8.959], [6.858, 10.029, 12.006], [9.993, 3.36, 6.15], [0.309, 4.793, 10.29], [2.92, 1.34, 11.13], [3.708, 4.437, 5.862], [0.612, 9.737, 9.744], [3.584, 1.677, 6.471], [9.749, 3.672, 12.474], [7.146, 3.866, 6.056], [2.879, 3.703, 10.088], [0.238, 5.818, 14.678], [8.586, 10.183, 10.02], [6.592, 6.44, 13.97], [5.812, 2.971, 5.826], [9.648, 1.139, 18.299], [0.986, 6.348, 23.266], [7.99, 6.348, 23.259], [4.489, 10.229, 21.789], [6.238, 2.394, 22.889], [7.989, 10.231, 21.79], [6.238, 3.864, 21.496], [9.741, 6.393, 21.304], [9.738, 2.393, 22.896], [3.099, 7.368, 15.901], [2.068, 6.787, 19.132], [9.747, 3.736, 18.282], [9.646, 6.012, 18.81], [6.24, 6.392, 21.303], [9.739, 3.865, 21.505], [6.387, 8.282, 19.368], [5.679, 6.616, 18.504], [4.426, 4.246, 19.738], [4.673, 6.264, 16.686], [7.989, 4.979, 21.786], [7.985, 3.541, 23.316], [4.342, 1.56, 18.228], [0.989, 4.981, 21.792], [6.264, 4.446, 19.016], [7.092, 2.622, 18.741], [0.319, 7.749, 19.41], [9.022, 2.386, 13.768], [2.84, 0.122, 18.878], [7.776, 10.174, 19.69], [3.67, 3.581, 13.136], [2.735, 1.145, 21.306], [2.738, 9.117, 21.505], [9.688, 9.478, 19.024], [0.956, -0.116, 19.709], [4.769, 9.983, 19.653], [0.987, 10.231, 21.792], [6.24, 1.141, 21.306], [1.422, 1.556, 15.819], [2.735, 6.396, 21.308], [2.304, 1.351, 14.122], [4.489, 4.98, 21.788], [7.149, 2.141, 14.267], [4.49, 6.346, 23.262], [8.024, 5.14, 19.719], [9.738, 9.116, 21.5], [4.489, 3.539, 23.314], [1.167, 8.782, 14.728], [6.239, 9.114, 21.499], [6.229, 0.792, 18.561], [8.286, 7.758, 18.957], [9.017, 3.808, 15.529], [0.988, 1.099, 23.267], [4.77, 1.628, 15.247], [10.52, 2.408, 19.474], [2.738, 2.393, 22.892], [8.908, 7.599, 14.974], [7.987, 8.79, 23.317], [0.985, 8.791, 23.317], [0.9, 5.123, 19.715], [1.91, 2.27, 18.89], [3.434, 3.454, 18.047], [2.737, 7.644, 22.893], [4.489, 8.788, 23.316], [0.989, 3.541, 23.319], [6.417, 9.262, 17.681], [7.989, 1.098, 23.266], [9.236, 8.882, 12.26], [4.488, 1.097, 23.261], [2.739, 3.866, 21.503], [9.738, 1.144, 21.31], [6.239, 7.642, 22.889], [9.738, 7.642, 22.89], [0.869, 6.557, 17.35], [3.06, 5.498, 17.849], [2.034, 0.083, 17.011], [6.783, 7.81, 13.189], [3.888, 1.967, 13.752], [8.67, 2.507, 17.016], [2.755, 8.567, 18.492], [10.023, 1.534, 15.373], [1.389, 8.54, 16.632], [5.302, 4.257, 17.296], [9.083, 5.599, 15.267], [6.966, 1.17, 16.662], [8.02, 8.078, 16.594], [10.287, 7.915, 13.511], [9.81, 9.069, 17.146], [8.633, 6.066, 16.988], [2.834, 8.129, 13.662], [2.06, 3.345, 16.42], [1.855, 5.519, 15.817], [7.868, 5.46, 13.965], [2.751, 6.125, 13.42]]}, "run_times": ["melt and quench of 2 cells with the learned potential PET-MAD, 64 runs (165 atoms): 1,991 to 5,880 s each on 4 vCPUs (AMD EPYC, Intel Xeon).", "r²SCAN relaxation, 128 runs (165 atoms): 129 to 1,307 s each on 16 vCPUs (AMD EPYC, Intel Xeon).", "HSE06 single point, 4 runs (165 atoms): 437 to 1,139 s each on 16 vCPUs (AMD EPYC, Intel Xeon)."]}